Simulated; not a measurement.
{"formula": "K2CuCoF6", "space_group": "P4/mmm", "property": "lattice thermal conductivity", "of": {"temperature_K": 300}, "method": {"name": "harmonic phonons by finite displacements in r²SCAN+U", "program": "Our DFT code for the forces and phonopy 4.13 for the interpolation, with our own scripts for the force constants and sums", "known_error": "In our tests of r²SCAN, 11 of 136 crystals with a measured structure had an imaginary mode, and in 7 crystals whose lowest mode was at 20i to 73i cm⁻¹, VASP's lay within 9 cm⁻¹ of it."}, "notes": ["Its magnetic state has less symmetry than its space group, as has any distortion that comes with it, which can split modes, and where it makes two kinds of one named point, the softer is listed.", "The electrons are smeared by 0.15 eV, which weakens any anomaly that comes from the Fermi surface.", "r²SCAN can invent an imaginary mode in a magnetic metal: in our test it gave a stable ferromagnet (hcp Co) a large one, in two programs.", "The k-points can move a metal's low modes far: in our tests a denser mesh raised one by half in one metal, and made a large imaginary one real in another.", "The remaining notes are on the crystal's structure and ground state.", "r²SCAN+U can choose the wrong magnetic order, or give one to a crystal that really has none."], "caution": "Some of these results are doubtful; see the notes after them.", "structure": {"cell": {"a": 4.064, "c": 7.978}, "sites": [["K", "2g", 0, 0, 0.2439], ["Cu", "1c", 0.5, 0.5, 0], ["Co", "1d", 0.5, 0.5, 0.5], ["F", "2e", 0, 0.5, 0.5], ["F", "2f", 0, 0.5, 0], ["F", "2h", 0.5, 0.5, 0.2457]], "relaxed_in": "r²SCAN+U (U = 2.3 eV on Co)", "starting_structure": "a calculated one, made by putting other elements into a structure from the Materials Project or the Crystallography Open Database and relaxing it with the learned potential PET-OMat"}, "values": {"conductivity_W_per_m_K": null}, "ground_state": {"method": "r²SCAN+U", "program": "our DFT code", "energy_above_hull_meV_per_atom": 15, "magnetic_order": "ferrimagnetic"}, "notes_on_the_results": {"notes": ["No conductivity was calculated, since the Boltzmann equation needs every phonon to be real.", "The imaginary modes weren't calculated again with more k-points, although too few can make one where the bands are steep.", "There are imaginary modes at 4 of the 6 wavevectors that were calculated. The lowest calculated mode is 787i cm⁻¹ at A. It has 100% of its kinetic energy on F, and moves the atoms mostly perpendicular to c. F moves furthest. So the crystal, as calculated, would distort at 0 K. But the noise in the force constants is put at 0.11 eV/Å², far above the usual. With a Hubbard U that can mean that the slightest shifts rearrange the electrons, so that the forces aren't proportional to them. The size of that frequency then means little.", "With a Hubbard U, so large an imaginary mode, beside unusually noisy force constants, probably means that the electrons' calculated state is itself unstable, or nearly so, to an order of charges or orbitals that its cell or symmetry leaves out. It then doesn't show that the real crystal distorts. So none of its frequencies counts as a value.", "Its d or f orbitals are ordered, and how its modes split depends on which of their states the search found.", "The remaining notes are on the crystal's structure and ground state.", "The crystal comes out as a metal with its U, which suits insulators: a U favours moments, and an order of charges or orbitals that would open a gap can be missed."]}, "run_times": {"this_property": ["Our DFT code, r²SCAN+U single point, 90 runs (spin-polarised): from 49 s (10 atoms, 512 k-points) to 4.2 min (20 atoms, 256 k-points) on 16 vCPUs (Intel Xeon), summing to 3.3 h.", "phonopy, phonon spectrum and thermal properties from given force constants (10 atoms): 2 s on 4 vCPUs (AMD EPYC).", "phonopy, phonon density of states from given force constants (10 atoms): 2 s on 4 vCPUs (AMD EPYC).", "Together these used 52 vCPU-hours."]}}